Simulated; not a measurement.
{"formula": "Nb3Rh", "space_group": "Pm-3n", "property": "surface energy and work function", "of": {"face": "(1 1 0)", "termination": "half a plane of Nb, with Nb at 0.91 Å and Rh at 1.82 Å beneath it as cut"}, "method": {"name": "r²SCAN on a slab", "program": "dft", "known_error": "In our r²SCAN tests, work functions were 0.2 eV too low on average and up to 0.7 (37 faces of 16 crystals), and five elements' mean surface energies within 21% of measurement; compounds' are untested."}, "notes": ["The surface stress is rough: in our test on one face of a metal, it went from 0.8 to 1.9 N/m with the mesh and the thickness.", "The cut leaves half of one plane on each side, and a face that ends in a whole plane can have very different values.", "The cut breaks 37.3 Nb–Nb (2.57 to 3.15 Å) and 21.3 Nb–Rh (2.88 Å) bonds per nm², for the two new faces together.", "The slab is bare and stoichiometric. A learned potential (PET-OMat) chose its cut and starting positions, from which r²SCAN relaxed it. A reconstruction may have been missed, and no other thickness was tried."], "values": {"surface_energy_J_per_m2": 2.82, "work_function_eV": 3.92, "tensile_surface_stress_averaged_over_directions_N_per_m": 2.1, "outer_atoms_move_out_from_slab_middle_A": {"Nb": -0.28}}, "structure": {"cell": {"a": 5.149}, "sites": [["Nb", "6c", 0.25, 0, 0.5], ["Rh", "2a", 0, 0, 0]], "relaxed_in": "r²SCAN", "starting_structure": "a measured one from the Crystallography Open Database", "slab": {"atoms": 48, "thickness_A": 10.9, "surface_cell": {"a": 5.15, "b": 14.56, "gamma": 90.0}}}, "ground_state": {"method": "r²SCAN", "program": "dft", "energy_above_hull_meV_per_atom": 0, "magnetic_order": "none"}, "notes_on_the_results": {"notes": ["Another cut of this face gives 2.86 J/m², as the mean of its two sides."]}, "run_times": {"this_property": ["The learned potential PET-OMat, first guess at the structure, which DFT may not use (8 atoms): 10 s on 4 vCPUs (AMD EPYC).", "The learned potential PET-OMat, screening and relaxations of candidate slabs, 3 runs (at most 112 atoms): from 40 s (1 face) to 1.7 min (8 faces) on 16 vCPUs, summing to 3.2 min.", "r²SCAN relaxation in a fixed cell, 7 runs (cell with vacuum): from 2.6 min (32 atoms, 25 k-points, 7 steps) to 20 min (64 atoms, 15 k-points, 8 steps) on 16 vCPUs (AMD EPYC), summing to 59 min.", "r²SCAN single point, 11 runs: from 16 s (16 atoms, 832 k-points) to 6.4 min (48 atoms, 66 k-points, cell with vacuum) on 16 vCPUs, summing to 22 min.", "r²SCAN single point, 3 runs (8 atoms): from 16 s (1,573 k-points) to 67 s (1,584 k-points) on 4 vCPUs (AMD EPYC), summing to 2.3 min.", "Together these used 23 vCPU-hours.", "These runs were for 7 cuts of its faces together."]}}